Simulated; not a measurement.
{"formula": "YBi3Te6", "space_group": "P2_1/m", "property": "band gap", "method": {"name": "HSE06, without phonons or spin–orbit coupling, but for the values that name the coupling", "program": "dft", "known_error": "In our tests on 56 compounds of Tl, Pb or Bi, HSE06 without spin–orbit coupling missed the measured gap by 0.5 eV on average, and was usually too wide."}, "notes": ["HSE06's band edges were sought on its k-mesh, at points where the ground state's bands lie at or near their edges, and where its own levels pointed to a narrower gap. So a place that symmetry doesn't fix is usually taken from those bands, and is only rough.", "The change that spin–orbit coupling makes to the gap is from HSE06 made self-consistent with it.", "The gap with the coupling is the one to compare with measurement.", "In our tests on 16 gaps under 4 eV, HSE06 with the coupling was 0.2 eV narrower than measured on average, and it can be 1 eV narrower in an ionic crystal.", "Coordinates of k are in the reciprocal axes of the conventional cell."], "caution": "Some of these results are doubtful; see the notes after them.", "values": {"band_gap_eV": 1.01, "gap_type": "indirect", "valence_top_at": "zone-boundary point k = (0, 0, 0.5)", "conduction_bottom_at": "near k = (0.47, 0, −0.32)", "least_direct_gap_eV": 1.07, "least_direct_gap_at": "near k = (0.06, 0, −0.44)", "band_gap_with_spin_orbit_eV": 0.12, "least_direct_gap_with_spin_orbit_eV": 0.35}, "structure": {"cell": {"a": 13.049, "b": 4.325, "c": 13.009, "beta": 109.9}, "sites": [["Y", "2e", 0.1917, 0.25, 0.042], ["Bi", "2e", 0.3407, 0.25, 0.4443], ["Bi", "2e", 0.599, 0.25, 0.1459], ["Bi", "2e", 0.9645, 0.25, 0.6958], ["Te", "2e", 0.1218, 0.25, 0.4776], ["Te", "2e", 0.2359, 0.25, 0.8075], ["Te", "2e", 0.5668, 0.25, 0.3891], ["Te", "2e", 0.6109, 0.25, 0.9208], ["Te", "2e", 0.7658, 0.25, 0.758], ["Te", "2e", 0.9691, 0.25, 0.1015]], "relaxed_in": "r²SCAN+rVV10", "starting_structure": "a calculated one from the Alexandria database"}, "ground_state": {"method": "r²SCAN+rVV10", "program": "dft", "energy_above_hull_meV_per_atom": 45, "band_gap_eV": 0.79, "band_gap_with_spin_orbit_eV": 0.0, "magnetic_order": "none"}, "notes_on_the_results": {"notes": ["At their nearest, the two edges' k-points lie 0.26 Å⁻¹ apart.", "In so narrow a gap the coupling may have inverted the bands, which this calculation doesn't check."]}, "run_times": {"this_property": ["HSE06 single point with band energies, 2 runs (20 atoms): 33 s (15 k-points, bands at 11 k-points) and 47 s (18 k-points, bands at 10 k-points) on 32 vCPUs.", "HSE06 single point with band energies (20 atoms, 8 k-points, bands at 9 k-points): 51 s on 16 vCPUs (AMD EPYC).", "HSE06+SOC single point with band energies, 4 runs (20 atoms, 15 k-points): from 11 min (bands at 4 k-points) to 23 min (bands at 14 k-points) on 8 vCPUs, summing to 67 min.", "Together these used 9.9 vCPU-hours."]}}